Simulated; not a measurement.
{"formula": "Nb8Fe", "space_group": "Fmmm", "property": "relaxed structure and formation energy", "method": {"name": "r²SCAN", "program": "dft", "known_error": "On magnetic metals in our tests, it missed measured formation enthalpies by 0.08 eV per atom and volumes by 2% on average. Its competing phases and elements may have used any of our builds. Put on one zero, their energies agreed within 0.13 meV per atom in nine of ten, but about one magnetic run in fifty ended in another state."}, "notes": ["A learned potential took the relaxation's first steps, and DFT finished it. No distortion of lower symmetry was looked for, except any that an order of spins or orbitals brings, so the crystal may be unstable against one.", "The hull is built from a list of measured and predicted phases of these elements, in the same method. Most of those were relaxed by a learned potential and then loosely by DFT, which in a few left the potential's cell as it was.", "In our tests the cohesive energies of 22 transition metals missed by 0.4 eV per atom on average, and a compound carries its elements' errors in proportion.", "The states at the Fermi level are averaged over about 0.1 eV.", "A label such as Nb1 counts that element's sites, in the structure's order.", "The formation energy is relative to bcc Nb and ferromagnetic bcc Fe.", "Our list of phases has no other structure of this formula, so none was compared.", "r²SCAN puts the magnetic metals Cr, Fe and Co too low in energy beside many of their compounds, so one that has been made can seem unstable, most of all where that element is among its competing phases. In our tests, the formation energies of CoSb, Co₂P, Zr₂Co, HfCo₂, FeGe, FeSi and Cr₃Si lay about 0.1 to 0.2 eV per atom above measured ones, but those of Pt's alloys with Cr or Fe (CrPt₃, FePt, FePt₃ and Fe₃Pt) lay about as far below.", "r²SCAN can give a metal moments that are too large, or that the real one lacks, and can choose the wrong order."], "structure": {"cell": {"a": 4.644, "b": 9.806, "c": 13.659}, "sites": [["Nb", "8h", 0, 0.3375, 0], ["Nb", "8i", 0, 0, 0.3361], ["Nb", "16m", 0, 0.1641, 0.1636], ["Fe", "4a", 0, 0, 0]], "relaxed_in": "r²SCAN", "before_relaxation": {"source": "a calculated one from the Alexandria database", "space_group": "Fmmm", "cell": {"a": 4.609, "b": 9.865, "c": 13.797}, "sites": [["Nb", "8h", 0, 0.3402, 0], ["Nb", "8i", 0, 0, 0.3355], ["Nb", "16m", 0, 0.1634, 0.1629], ["Fe", "4a", 0, 0, 0]]}}, "values": {"formation_energy_eV_per_atom": 0.048, "energy_above_hull_meV_per_atom": 55, "cohesive_energy_eV_per_atom": 6.19, "band_gap_eV": 0.0, "states_at_fermi_level_per_eV_per_atom": 1.07, "unenhanced_sommerfeld_coefficient_mJ_per_K2_per_mol_of_atoms": 2.52, "density_g_per_cm3": 8.53, "volume_Å3_per_atom": 17.28, "magnetic_order": "antiferromagnetic", "kind_of_order_is_decided_in_this_method": true, "net_moment_μB_per_formula_unit": 0.0, "dimensions_of_bonding": 3, "is_polar": false, "nearest_neighbours_Å": {"Nb–Fe": 2.75, "Nb–Nb": 2.75}, "neighbours": {"Nb1": "11 Nb at 2.75 to 3.22 Å and 2 Fe at 2.82 Å", "Nb2": "12 Nb (8 at 2.75 to 2.85 and 4 at 3.29 to 3.31 Å) and 2 Fe at 3.23 Å", "Nb3": "1 Fe at 2.75 Å and 13 Nb at 2.81 to 3.31 Å", "Fe": "14 Nb (8 at 2.75 to 2.82 and 6 at 3.23 to 3.31 Å)"}, "lowest_mixture_of_other_formulas": [{"formula": "Nb", "share_of_atoms": 0.794}, {"formula": "Nb6Fe7", "space_group": "R-3m", "share_of_atoms": 0.206, "formation_energy_eV_per_atom": -0.033, "structure_is_from": "the Materials Project"}], "energy_above_that_mixture_meV_per_atom": 55}, "notes_on_the_results": {"notes": ["The relaxed crystal is itself among the listed phases, one from Alexandria."]}, "run_times": {"relaxation_and_ground_state": ["The learned potential PET-OMat, first guess at the structure, which DFT may not use (9 atoms): 11 s on 4 vCPUs (AMD EPYC).", "r²SCAN single point, 2 runs (9 atoms, spin-polarised): 15 s (75 k-points) and 95 s (648 k-points) on 4 vCPUs (Intel Xeon).", "r²SCAN relaxation (9 atoms, 256 k-points, spin-polarised, 7 steps): 66 s on 4 vCPUs (Intel Xeon 6975P-C).", "r²SCAN single point, 4 runs (9 atoms, light settings): from 12 s (240 k-points) to 24 s (256 k-points, spin-polarised) on 4 vCPUs (Intel Xeon), summing to 82 s.", "r²SCAN single point, 9 runs (spin-polarised): from 11 s (18 atoms, 120 k-points, light settings) to 34 s (36 atoms, 60 k-points, light settings) on 16 vCPUs, summing to 2.9 min.", "r²SCAN relaxation (18 atoms, 120 k-points, spin-polarised, 6 steps): 18 s on 16 vCPUs (AMD EPYC).", "r²SCAN single point with band energies (18 atoms, 288 k-points, bands at 142 k-points, spin-polarised): 1.8 min on 16 vCPUs (Intel Xeon).", "Together these used 98 vCPU-minutes."]}}